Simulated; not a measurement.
{"fragment": "Br", "formula": "Br", "face": "C54-TiSi₂(111)", "about": "Part of a network of reactions for the thermal atomic layer deposition of TiSi2 on itself. The slab was cut from the crystal at rev-vdW-DF2's lattice (a = 4.805, b = 8.267, c = 8.541 Å), and is 6.9 Å thick, with its lowest 42% of atoms held and Si outermost. In rev-vdW-DF2 it had the lowest surface energy of 26 endings of 9 low-index faces that aren't polar, each in its smallest cell, at chemical potentials midway between those of the film's equilibria with its two neighbouring solids. In rev-vdW-DF2's tests of this slab with Cl, CO and an adatom, a finer k-mesh than the energies' moved an energy of adsorption by up to 0.01 eV (1.1%), a wider cell (where the site was the same) by 0.006 eV (0.5%), and more held layers by 0.04 eV (3.5%), where the percentages are of those energies' mean size. The film is taken to be this form of the crystal, though it may grow in another, or be amorphous.", "method": "Plane-wave PAW DFT. rev-vdW-DF2 made the structures and vibrations, from starts that learned potentials proposed, and r²SCAN+rVV10, optB88-vdW and RPBE are single points on those structures. optB88-vdW is close kin to rev-vdW-DF2, so their agreement shows little, and RPBE has no dispersion, so it binds large fragments too weakly. A star marks what is adsorbed. Each fragment is alone in its cell on a clean face, where a film that grows is crowded and rough. Energies are electronic, with no zero-point energy unless they say so. The slab is Ti24Si48, with its lowest 30 atoms held, in a cell of 1.36 nm² by 22.5 Å, with a dipole correction. Its k-mesh is 2×2 shifted for structures and 3×3 for energies, which are extrapolated from a Gaussian smearing of 0.2 eV. Each energy had a search for lower electronic states. rev-vdW-DF2's also tested for a magnet, and the other methods have spin only where it found one. Free molecules and solids were relaxed in rev-vdW-DF2 too, in cells and meshes of their own, and each method has one cutoff for them and the slab. Atoms count as bonded within 1.22 times the sum of their covalent radii plus 0.1 Å, and hollows of different stacking aren't told apart. Wavenumbers are with the slab held still, so by the reduced mass the stretch of a bond to one of its atoms is too low, by up to about half where that atom is much the lighter.", "search": "The learned potential PET-MAD relaxed 32 starts, which were made by docking it at random sites. Another learned potential relaxed 48 more starts. DFT relaxed 3 of the proposed structures.", "known_errors": ["Against 9 binding energies of H, O and small molecules on Ru, Rh and Ir, derived from measurements, the mean absolute error was 0.33 eV (29% of the mean size) in rev-vdW-DF2, 0.49 (43%) in r²SCAN+rVV10, 0.33 (29%) in optB88-vdW and 0.29 (25%) in RPBE. In rev-vdW-DF2, all of them were too strong. RPBE's error is mostly that of NH₃ and two alkanes, which it binds too weakly or not at all. In rev-vdW-DF2, 7 differences between them of over 0.2 eV (0.61 on average) were 25% off, and 100% had the right sign. So rev-vdW-DF2 missed our pass mark (0.2 eV and 25%, with differences under 50% off and 85% right in sign). Trends between faces are barely tested. No measured case had a halogen, a precursor or a large ligand, or was on Mo or a compound.", "A random 75 early fragments were searched again, about three times as hard and from another seed. In rev-vdW-DF2 that found a state over 0.1 eV lower (3% of a mean formation energy) in 6 of them, by at most 0.8 eV. The larger ones among them had had about 50 to 65 starts on PET-MAD, where later ones have 112."], "adsorption_energy_eV": {"reaction": "Br(g) → Br*", "unpaired_electrons_in_the_gas": 1, "rev-vdW-DF2": -2.87, "r²SCAN+rVV10": -2.9, "optB88-vdW": -2.84, "RPBE": -2.41, "range": "0.49 eV, 18% of their mean size (0.06 eV without RPBE)", "signs": "agree"}, "formation_energy_eV": {"reaction": "HBr(g) → Br* + 0.5 H2(g)", "rev-vdW-DF2": -1.18, "r²SCAN+rVV10": -1.21, "optB88-vdW": -1.22, "RPBE": -0.82, "range": "0.40 eV, 36% of their mean size (0.04 eV without RPBE)", "signs": "agree"}, "desorption": {"about": "Whole, by detailed balance with an ideal gas, assuming that every collision sticks with no barrier, on 15 sites a nm². It may react sooner. The adsorbate's atoms vibrate harmonically on a rigid slab, with imaginary modes and those under 50 cm⁻¹ raised to that, which understates the entropy of what is loosely bound.", "°C": [200, 300, 400], "rev-vdW-DF2_zero_point_change_on_adsorbing_eV": 0.02, "free_energy_of_adsorption_at_10_Pa_eV": {"rev-vdW-DF2": [-1.9, -1.69, -1.5], "r²SCAN+rVV10": [-1.93, -1.73, -1.53], "optB88-vdW": [-1.87, -1.67, -1.47], "RPBE": [-1.44, -1.24, -1.04]}, "log10_rate_constant_per_s": {"rev-vdW-DF2": [-16.2, -11.0, -7.3], "r²SCAN+rVV10": [-16.6, -11.3, -7.6], "optB88-vdW": [-16.0, -10.8, -7.1], "RPBE": [-11.4, -7.0, -3.9], "range": [5.2, 4.3, 3.7], "range_without_RPBE": [0.6, 0.5, 0.5]}}, "in_rev-vdW-DF2": {"bonded": "Br to 1 Si and 1 Ti", "bonds_to_the_slab_Å": {"Br1–Si(s)": [2.41], "Br1–Ti(s)": [2.86]}, "bader_charge_e": -0.56, "work_function_eV": {"clean": 4.68, "with_it": 4.79}, "d_band_centre_of_the_bonded_atoms_when_clean_eV": 1.13, "largest_move_of_a_slab_atom_Å": 0.16, "wavenumbers_cm-1": "44 61 141", "poses_and_their_eV_above_it_on_the_structures_mesh": [["Br to 1 Si and 1 Ti", 0.0], ["Br to 1 Si and 1 Ti", 0.02], ["Br to 1 Si and 1 Ti", 0.06]], "structure_Å": "Br1 0.00 0.00 1.81; Ti(s) 0.54 0.61 -0.93; Si(s) -1.07 -1.20 0.00"}, "run_times": ["a search for a fragment's poses with the learned potential PET-MAD (73 atoms): 59 s on 16 vCPUs (AMD EPYC).", "relaxations with a learned potential, and not DFT (73 atoms): 3 s on one shared H100.", "rev-vdW-DF2 relaxation of a slab, 4 runs (72 to 73 atoms): 25 to 57 s each on 16 vCPUs (AMD EPYC).", "rev-vdW-DF2 single point on a slab, with a search for lower electronic states, 3 runs (72 to 73 atoms): 15 to 251 s each on 16 vCPUs (AMD EPYC).", "r²SCAN+rVV10 single point on a slab, with a search for lower electronic states, 2 runs (72 to 73 atoms): 68 to 122 s each on 16 vCPUs (AMD EPYC, Intel Xeon).", "optB88-vdW single point on a slab, with a search for lower electronic states, 2 runs (72 to 73 atoms): 23 to 35 s each on 16 vCPUs (AMD EPYC).", "RPBE single point on a slab, with a search for lower electronic states, 2 runs (72 to 73 atoms): 27 to 31 s each on 16 vCPUs (AMD EPYC).", "rev-vdW-DF2 force constants of an adsorbate by finite differences in the DFT code (73 atoms): 81 s on 16 vCPUs (AMD EPYC)."]}